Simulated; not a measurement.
{"formula": "Yb", "space_group": "Fm-3m", "property": "sound speeds, the Debye temperature, and rough estimates of the thermal conductivity", "method": {"name": "Christoffel's equation for sound, starting from the crystal as relaxed in LAK", "program": "VASP 6.6.1", "run_in": "LAK", "by_quantity": ["Debye temperature, longitudinal speed of sound, transverse speed of sound: LAK, from the elastic constants"], "in_general": "The elastic constants, from strained cells in the ground state's own method, give the speeds and the Debye temperature. Cahill's model gives the conductivity of a glass, and Slack's formula a rough one for the crystal, with no scattering calculated and the anharmonicity guessed from Poisson's ratio. In our test on 51 measured crystals, with r²SCAN's elastic constants, Slack's was typically off by a factor of 2.6, either way. The ground state's own program gives the stresses. Our own scripts fit the elastic constants to them, and apply the published formulas."}, "values": {"longitudinal_sound_speed_of_a_polycrystal_in_km/s": 2.15, "shear_sound_speed_of_a_polycrystal_in_km/s": 1.14, "Debye_mean_of_the_sound_speeds_in_km/s": 1.1, "highest_sound_speed_in_any_direction_in_km/s": 2.71, "lowest_sound_speed_in_any_direction_in_km/s": 0.48, "acoustic_impedance_of_a_polycrystal_in_MRayl": 16.8, "Debye_temperature_from_the_elastic_constants_in_K": 99, "least_lattice_thermal_conductivity_at_300_K_by_Cahill's_model_in_W/(m_K)": 0.22, "lattice_thermal_conductivity_at_300_K_by_Slack's_formula_in_W/(m_K)": null}, "structure": {"cell": {"a": 5.281}, "sites": [["Yb", "4a", 0, 0, 0]], "relaxed_in": "LAK", "starting_structure": "a measured one from the Crystallography Open Database"}, "notes_on_the_results": {"notes": ["Sound, from the elastic constants by VASP's LAK: in a polycrystal 2.15 km/s lengthwise and 1.14 in shear, from a bulk modulus of 22.5 GPa, a shear modulus of 10.2 GPa and a density of 7.80 g/cm³. Its acoustic impedance is 16.8 MRayl.", "The three waves' speeds in km/s are 1.83, 1.83 and 1.79 along a. Over all directions they range from 0.48 to 2.71.", "Debye temperature: 99 K, from a mean speed of 1.10 km/s, which is over the single crystal's directions and weights the slowest waves most.", "Cahill's model gives 0.22 W/(m K) at 300 K for the conductivity that its lattice would have as a glass, which is roughly the least that it could have.", "In LAK it is a metal, whose electrons carry and scatter heat, so Slack's estimate is left out."]}, "run_times": {"this_calculation": ["The learned potential PET-OMat, finite-difference Hessian to precondition DFT's relaxation, 2 runs (1 atom): 1 s each on 4 vCPUs (AMD EPYC).", "VASP, LAK relaxation in a fixed cell for the elastic constants, 2 runs (1 atom, 22×22×22 k-mesh, 1 step): 9.7 to 13 min each on 16 vCPUs (AMD EPYC).", "Together these used 6.1 vCPU-hours."]}}